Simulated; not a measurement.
{"formula": "SrBi2O6", "space_group": "P-31m", "property": "surface energy and band edges", "of": {"face": "(1 0 -1 0)", "termination": "half a plane of SrO2, with Bi at 1.61 Å beneath it as cut"}, "method": {"name": "r²SCAN on a slab, with HSE06 for the band edges that are marked so", "program": "dft", "known_error": "In our tests on ten faces, ionisation energies were on average 0.4 eV off in HSE06 and 0.8 in r²SCAN, and up to 1.1 and 1.7 too low (MgO), and seven faces' affinities 0.3 and 0.4 eV off on average, and up to 0.9 and 1.2; the surface energy is untested."}, "notes": ["The band edges are the crystal's own, and leave out the face's states in the gap.", "The cut leaves half of one plane on each side, and a face that ends in a whole plane can have very different values.", "The cut breaks 6.7 Bi–O (2.11 Å) and 6.7 Sr–O (2.56 Å) bonds per nm², for the two new faces together.", "The slab is bare and stoichiometric. A learned potential (PET-OMat) chose its cut and starting positions, from which r²SCAN relaxed it, with its middle held. A reconstruction may have been missed.", "The values leave out spin–orbit coupling.", "The remaining notes are on the crystal's structure and ground state.", "The gap in r²SCAN is typically 20 to 30% too narrow, by our tests."], "caution": "The crystal's structure or ground state is in some doubt; see the notes after the results.", "values": {"surface_energy_J_per_m2": 1.09, "ionisation_energy_eV": 6.83, "electron_affinity_eV": 5.06, "ionisation_energy_hse06_eV": 7.64, "electron_affinity_hse06_eV": 4.87, "gap_at_face_eV": 1.3, "filled_surface_states_above_valence_top_eV": 0.47, "tensile_surface_stress_averaged_over_directions_N_per_m": 0.1, "outer_atoms_move_out_from_slab_middle_A": {"O": -0.01, "Sr": -0.25}}, "structure": {"cell": {"a": 5.571, "c": 5.368}, "sites": [["Sr", "1a", 0, 0, 0], ["Bi", "2d", "1/3", "2/3", 0.5], ["O", "6k", 0.3707, 0, 0.283]], "relaxed_in": "r²SCAN", "starting_structure": "a measured one from the Crystallography Open Database", "slab": {"atoms": 90, "thickness_A": 24.1, "surface_cell": {"a": 5.57, "b": 10.74, "gamma": 90.0}}}, "ground_state": {"method": "r²SCAN", "program": "dft", "energy_above_hull_meV_per_atom": 21, "magnetic_order": "none"}, "notes_on_the_results": {"notes": ["The remaining notes are on the crystal's structure and ground state.", "Learned potentials relaxed some other structures of this formula and put them higher, and DFT didn't calculate them, so one may still be lower."]}, "run_times": {"this_property": ["The learned potential PET-OMat, screening and relaxations of candidate slabs, 3 runs (at most 128 atoms): from 63 s (1 face) to 8.8 min (12 faces) on 16 vCPUs (AMD EPYC), summing to 11 min.", "r²SCAN relaxation in a fixed cell, 6 runs (cell with vacuum): from 32 s (27 atoms, 9 k-points, 5 steps) to 4.1 min (90 atoms, 6 k-points, 4 steps) on 16 vCPUs (AMD EPYC), summing to 11 min.", "r²SCAN single point, 8 runs (cell with vacuum): from 10 s (27 atoms, 12 k-points) to 93 s (72 atoms, 12 k-points) on 16 vCPUs, summing to 6.2 min.", "r²SCAN single point, 4 runs: from 5 s (9 atoms, 84 k-points) to 18 s (27 atoms, 6 k-points, cell with vacuum) on 4 vCPUs (AMD EPYC), summing to 42 s.", "r²SCAN single point with band energies, 3 runs (cell with vacuum): from 94 s (45 atoms, 12 k-points, bands at 29 k-points) to 8.0 min (90 atoms, 8 k-points, bands at 22 k-points) on 16 vCPUs (AMD EPYC), summing to 13 min.", "r²SCAN single point with band energies, 2 runs (9 atoms, bands at 1 k-point): 2 s (80 k-points) and 2 s (4×4×4 k-mesh) on 4 vCPUs (AMD EPYC).", "HSE06 single point with band energies (9 atoms, 80 k-points, bands at 1 k-point): 17 s on 16 vCPUs (AMD EPYC).", "HSE06 single point, 3 runs (6 k-points, cell with vacuum): from 3.1 min (27 atoms) to 18 min (54 atoms) on 16 vCPUs (AMD EPYC), summing to 32 min.", "Together these used 20 vCPU-hours.", "These runs were for 3 cuts of its faces together."]}}